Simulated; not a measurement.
{"material": "amorphous Zr₅₇Hf₄₃ oxynitride with 35% N", "family": "amorphous high-κ oxides", "design": {"base": "Zr", "second": "Hf", "second_percent": 43, "third": null, "third_percent": 0, "fourth": null, "fourth_percent": 0, "nitrogen": 35}, "nominal_atomic_percent": {"Hf": 15.91, "N": 22.05, "O": 40.94, "Zr": 21.09}, "method": "One cell of this glass, which learned potentials quenched from the melt and DFT then relaxed. One cell's values scatter about the glass's. Springs kept the hot anions from pairing. So fast a quench leaves more disorder than a real glass has, and the composition may really crystallise or unmix. VASP then calculated the cells in r²SCAN+rVV10 at one k-point, without spin. A cell counts as relaxed if no force is over 0.15 eV/Å. A learned potential proposes how the ions follow a strain or a field, and directions in which it slides are pinned. That can leave one cell's modulus a fifth too high. The moduli are Voigt's averages, an upper bound. Neighbours are counted within 1.32 times the cation's usual distance to its three nearest anions, and their means are over the cations. The mean bond length averages each kind of bond's median. The formation energy is from the elements' crystals and molecules, whose runs had their own cutoff and k-meshes, with no correction. The electrons' responses are plain r²SCAN's. The spectrum is of independent electrons on a finer mesh, with the empty bands raised by HSE06's shift. Tauc's line is fitted where α is 30,000 to 200,000 per cm, and no gap is given where it ends well below the cells' lowest transitions. The index is at 633 nm, from ε∞ in a finite field, with that spectrum's dispersion.", "check_against_measurements": {"summary": "Against measurements on dense films and bulk glasses of oxides and oxynitrides, this method's mean error, and its root-mean-square error in a change, were: density 1% low and 5% (45 cases); Young's modulus 18% low and 21% (29 cases); index 1% high and 3% (34 cases); dielectric constant κ 3% low and 37% (76 cases); Tauc gap 13% low and 23% (31 cases, and 1 with no value). Over amorphous materials of all sorts, they were 1% high and 2% for 50 bond lengths, and 1% high and 13% for 53 coordination numbers. No formation energy or thermal conductivity was compared.", "properties": {"density": {"bar": "met", "least_change_taken_as_resolved": "12%"}, "Young's modulus": {"bar": "missed, with an error in a change of 21% (23% among films), against a bar of 11% and 64% for predicting no change", "least_change_taken_as_resolved": "26%"}, "refractive index": {"bar": "missed, with an error in a change of 4.1% among films, against a bar of 3.5% and 19% for predicting no change", "least_change_taken_as_resolved": "7%"}, "dielectric constant κ": {"bar": "missed, with an error in a change of 37% (45% among films), against a bar of 15% and 90% for predicting no change", "least_change_taken_as_resolved": "57%"}, "Tauc gap": {"bar": "missed, with an error in a change of 23%, against a bar of 9% and 39% for predicting no change", "least_change_taken_as_resolved": "26%"}, "mean bond length": {"bar": "missed, with an error in a change of 2.7% among films, against a bar of 2% and 22% for predicting no change", "least_change_taken_as_resolved": "4%"}, "mean coordination number": {"bar": "missed, with an error in a change of 13% (15% among films), against a bar of 10% and 69% for predicting no change", "least_change_taken_as_resolved": "17%"}}}, "known_limit": "In the comparison with measurements, five of nine films with much La or Zr had a calculated κ of 1.6 to 1.8 times the measured one, though two of LaLuO₃ had a third too little. So a rise in κ that comes from adding either may not be real.", "atoms_in_the_cell": {"Hf": 16, "N": 22, "O": 41, "Zr": 21}, "density_g_per_cm3": 7.493, "youngs_modulus_gpa": 146.022, "mean_coordination": 6.081, "mean_bond_length_angstrom": 2.147, "formation_energy_ev_per_atom": -2.925, "static_dielectric_constant": 29.565, "refractive_index": 2.462, "tauc_gap_ev": 3.346, "bulk_modulus_gpa": 143.477, "shear_modulus_gpa": 54.88, "electronic_dielectric_constant": 5.693, "hse06_gap_between_levels_at_gamma_ev": 3.265, "failures": [], "structure_from_the_learned_potential": {"cubic_cell_side_angstrom": 10.833, "positions_angstrom": {"Hf": [[9.586, 0.013, 8.861], [1.03, 4.795, 4.851], [2.379, 0.215, 3.652], [3.926, 8.56, 8.275], [3.525, 8.97, 1.054], [6.984, 8.095, 3.676], [1.202, 5.959, 8.041], [0.244, 3.201, 10.298], [5.713, 0.5, 2.656], [5.285, 3.254, 0.044], [8.054, 1.922, 0.211], [6.087, 6.718, 6.476], [6.087, 6.506, 10.343], [8.489, 7.864, 9.006], [6.632, 2.849, 7.532], [8.602, 5.634, 1.049]], "N": [[1.197, 2.229, 1.004], [8.54, 0.457, 5.156], [7.274, 7.298, 1.752], [8.022, 5.939, 9.782], [9.386, 3.67, 0.82], [0.428, 0.795, 3.204], [10.317, 6.983, 8.469], [3.762, 4.509, 1.467], [1.704, 9.993, 0.546], [2.449, 7.233, 9.091], [7.663, 0.069, 10.243], [6.311, 1.972, 1.358], [10.196, 5.68, 5.856], [5.342, 9.996, 1.214], [7.365, 9.988, 2.973], [0.656, 9.742, 8.713], [10.136, 1.36, 10.181], [3.303, 9.191, 6.345], [4.169, 1.65, 10.242], [8.254, 3.734, 6.642], [3.8, 9.673, 9.919], [6.845, 2.909, 9.534]], "O": [[1.875, 7.336, 1.081], [4.668, 5.089, 9.82], [4.114, 6.378, 5.838], [6.486, 4.939, 1.016], [10.25, 6.753, 0.617], [6.955, 6.157, 4.624], [3.885, 2.554, 6.754], [6.4, 8.629, 5.725], [6.817, 8.417, 10.084], [5.455, 10.299, 7.879], [9.51, 9.091, 10.309], [2.691, 9.135, 3.141], [1.242, 7.538, 6.519], [5.449, 7.237, 8.329], [8.044, 6.758, 7.112], [0.019, 0.985, 7.206], [2.204, 0.816, 5.539], [9.502, 5.815, 2.989], [1.568, 6.639, 3.945], [0.097, 9.498, 5.264], [4.513, 7.147, 0.746], [3.532, 1.385, 2.532], [0.349, 3.004, 5.602], [2.71, 3.633, 4.368], [2.71, 0.497, 7.841], [9.075, 0.981, 1.896], [6.119, 1.354, 6.233], [0.765, 4.157, 2.919], [8.237, 1.155, 7.685], [2.145, 4.64, 6.676], [10.672, 4.103, 8.326], [4.836, 7.47, 3.522], [5.211, 4.329, 3.977], [1.365, 4.991, 10.071], [8.736, 9.271, 7.479], [1.706, 2.448, 9.025], [5.783, 4.645, 6.932], [8.944, 3.153, 4.115], [10.237, 9.09, 2.093], [4.586, 0.069, 4.395], [8.925, 8.184, 4.472]], "Zr": [[8.584, 4.994, 4.827], [0.741, 8.29, 10.134], [0.131, 0.308, 1.1], [2.562, 3.153, 2.333], [7.689, 9.362, 0.944], [1.748, 2.388, 7.052], [2.995, 5.834, 10.776], [7.282, 10.438, 6.477], [9.536, 10.245, 3.776], [10.033, 7.755, 6.231], [9.009, 5.083, 8.073], [4.152, 4.278, 5.677], [2.455, 0.644, 9.884], [1.344, 9.994, 6.827], [5.539, 0.095, 10.077], [4.254, 0.454, 6.364], [9.412, 2.026, 6.076], [0.176, 7.241, 2.39], [10.156, 2.739, 2.574], [3.119, 7.832, 4.762], [5.253, 5.654, 2.529]]}}, "structure_relaxed_by_dft": {"cubic_cell_side_angstrom": 10.833, "positions_angstrom": {"Hf": [[9.579, 0.033, 8.858], [1.018, 4.776, 4.834], [2.388, 0.212, 3.664], [3.909, 8.524, 8.276], [3.535, 8.952, 1.084], [6.942, 8.123, 3.685], [1.197, 5.932, 8.038], [0.27, 3.211, 10.314], [5.716, 0.531, 2.649], [5.295, 3.259, 0.024], [8.08, 1.94, 0.207], [6.086, 6.706, 6.485], [6.077, 6.517, 10.346], [8.481, 7.877, 8.991], [6.614, 2.848, 7.556], [8.609, 5.619, 1.045]], "N": [[1.26, 2.199, 0.971], [8.531, 0.464, 5.169], [7.272, 7.316, 1.758], [8.021, 5.972, 9.798], [9.412, 3.661, 0.83], [0.442, 0.813, 3.207], [10.315, 6.975, 8.464], [3.792, 4.497, 1.457], [1.716, 9.99, 0.552], [2.436, 7.219, 9.095], [7.689, 0.068, 10.221], [6.34, 2.013, 1.358], [10.191, 5.674, 5.841], [5.355, 10.002, 1.227], [7.383, 9.998, 2.958], [0.673, 9.768, 8.734], [10.166, 1.353, 10.2], [3.28, 9.201, 6.357], [4.239, 1.622, 10.164], [8.215, 3.757, 6.64], [3.803, 9.629, 9.929], [6.916, 3.016, 9.551]], "O": [[1.877, 7.338, 1.08], [4.665, 5.091, 9.822], [4.116, 6.388, 5.833], [6.506, 4.952, 1.021], [10.246, 6.766, 0.611], [6.919, 6.17, 4.604], [3.876, 2.559, 6.761], [6.378, 8.627, 5.739], [6.814, 8.433, 10.088], [5.447, 10.274, 7.864], [9.519, 9.088, 10.275], [2.668, 9.13, 3.168], [1.265, 7.511, 6.505], [5.458, 7.229, 8.343], [8.036, 6.749, 7.122], [10.828, 0.992, 7.221], [2.195, 0.835, 5.534], [9.507, 5.823, 2.976], [1.536, 6.621, 3.935], [0.119, 9.489, 5.253], [4.509, 7.141, 0.745], [3.555, 1.354, 2.511], [0.338, 2.993, 5.586], [2.709, 3.609, 4.37], [2.703, 0.511, 7.835], [9.077, 0.966, 1.898], [6.106, 1.354, 6.257], [0.779, 4.107, 2.909], [8.213, 1.185, 7.692], [2.136, 4.635, 6.65], [10.661, 4.077, 8.307], [4.814, 7.482, 3.503], [5.21, 4.316, 3.978], [1.366, 4.989, 10.046], [8.751, 9.281, 7.468], [1.722, 2.46, 9.023], [5.768, 4.646, 6.936], [8.932, 3.172, 4.114], [10.198, 9.106, 2.072], [4.584, 0.078, 4.392], [8.901, 8.2, 4.48]], "Zr": [[8.557, 5.01, 4.837], [0.738, 8.277, 10.134], [0.153, 0.303, 1.1], [2.597, 3.139, 2.335], [7.741, 9.348, 0.954], [1.741, 2.395, 7.046], [2.986, 5.826, 10.788], [7.269, 10.431, 6.49], [9.518, 10.245, 3.783], [10.056, 7.749, 6.223], [8.981, 5.064, 8.113], [4.145, 4.282, 5.682], [2.465, 0.673, 9.886], [1.331, 10.019, 6.845], [5.555, 0.016, 10.064], [4.244, 0.458, 6.364], [9.397, 2.045, 6.087], [0.158, 7.251, 2.399], [10.15, 2.707, 2.604], [3.064, 7.825, 4.793], [5.279, 5.666, 2.543]]}}, "run_times": ["melt and quench on the learned potential PET-MAD-S 1.6 (with VASP's single points, to correct its pressure), 6 runs (100 atoms): 6,386 to 14,768 s each on 4 vCPUs (AMD EPYC).", "r²SCAN+rVV10 relaxation in VASP, 6 runs (100 atoms): 406 to 952 s each on 16 vCPUs (AMD EPYC, Intel Xeon).", "r²SCAN response to a field in VASP, 4 runs (100 atoms): 1,127 to 5,245 s each on 16 vCPUs (AMD EPYC, Intel Xeon).", "r²SCAN+rVV10 force constants in VASP, 4 runs (100 atoms): 812 to 1,045 s each on 16 vCPUs (AMD EPYC, Intel Xeon).", "r²SCAN+rVV10 elastic constants in VASP, 6 runs (100 atoms): 886 to 1,203 s each on 16 vCPUs (AMD EPYC, Intel Xeon).", "HSE06 levels in VASP, 4 runs (100 atoms): 248 to 384 s each on 16 vCPUs (AMD EPYC, Intel Xeon).", "r²SCAN optical spectrum in VASP, 4 runs (100 atoms): 690 to 1,916 s each on 16 vCPUs (AMD EPYC)."]}